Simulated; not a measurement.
{"title": "GeH₃Cl(g) → GeH₃* + Cl*, at the two atoms of one dimer (bare Si and bare Si) on otherwise H-covered Si(001)-2×1", "sort": "dissociative adsorption", "process": "epitaxy on Si from the vapour, or its doping, pretreatment or contamination", "equation": "GeH₃Cl(g) → GeH₃* + Cl*", "surface": "H-covered Si(001)-2×1: rows of dimers, eight to a cell. Each dangling bond bears H, except at the reacting site. The site is the two atoms of one dimer (Si and Si), which are bare. What it costs to uncover a site isn't counted. In the equation, * marks a group on the surface.", "molecules": ["chlorogermane"], "series": [{"series": "dissociative adsorption, as the reaction changes (crystal: Si; face: (001)-2×1; cover of the other sites: H; at the two atoms of one dimer (bare Si and bare Si))", "what_changes": "the reaction", "here": "GeH₃Cl(g) → GeH₃* + Cl*"}, {"series": "dissociative adsorption, as the crystal changes (reaction: GeH₃Cl(g) → GeH₃* + Cl*; face: (001)-2×1; cover of the other sites: H; site: the two atoms of one dimer)", "what_changes": "the crystal", "here": "Si, at the two atoms of one dimer (bare Si and bare Si)"}, {"series": "dissociative adsorption, as the face changes (reaction: GeH₃Cl(g) → GeH₃* + Cl*; crystal: Si; cover of the other sites: H)", "what_changes": "the face", "here": "(001)-2×1, at the two atoms of one dimer (bare Si and bare Si)"}, {"series": "dissociative adsorption, as the cover of the other sites changes (reaction: GeH₃Cl(g) → GeH₃* + Cl*; crystal: Si; face: (001)-2×1; at the two atoms of one dimer (bare Si and bare Si))", "what_changes": "the cover of the other sites", "here": "H"}, {"series": "dissociative adsorption, as the site changes (reaction: GeH₃Cl(g) → GeH₃* + Cl*; crystal: Si; face: (001)-2×1; cover of the other sites: H)", "what_changes": "the site", "here": "at the two atoms of one dimer (bare Si and bare Si)"}], "method": {"slab": "The slab has 7 atomic layers, and was built at the bulk's r²SCAN+rVV10 lattice constants. Its lowest two layers are held, as is the underside's ending of H. The top's reconstruction and cover were chosen, and weren't tested against others. For this record DFT relaxed all but the 64 held atoms of the slab's 158 (Si₁₁₂H₄₆), in a periodic cell of 15.37 by 15.37 Å at 90° (2.36 nm²) that is 27.5 Å high. Any DFT that went into making the slab beforehand, as for its lattice constants, was done in our DFT code, another plane-wave PAW code.", "dft": "Plane-wave PAW DFT in VASP 6.6.1, with a cutoff of 500 eV, the single k-point (0.25, 0.25), Gaussian smearing of 0.02 eV and a dipole correction. Each gas is one molecule in a box, at the same cutoff. The PAW datasets are VASP's Cl_h, Ge_d, H_GW and Si, whose projectors are applied in real space on slabs. Structures were converged on r²SCAN+rVV10's own forces, to 0.03 eV/Å unless a doubt says otherwise, by our optimiser, in which a learned potential only chooses the next point. Each energy is then a single point from a fresh start, with its total moment held at a whole number. Where a closed shell on a slab had orbitals that polarise easily, or a narrow gap, a start with opposed moments was tried too, and a triplet if that won, if the gap was narrow or, in r²SCAN+rVV10, if one atom had filled and empty levels close together. A molecule with a small gap was tried at other total moments. Other methods began from r²SCAN+rVV10's moments, and on a slab kept an open shell's total. The lowest state is given, and that search can miss a lower one. The values in HSE06-D3(BJ), rev-vdW-DF2 and RPBE are such single points on r²SCAN+rVV10's structures, and not those methods' own minima or saddles. RPBE has no dispersion term, so can put a state that dispersion binds, as it does a large adsorbed molecule, far too high. Short launches in RPBE start each run, seed its spins, and print the charges of r²SCAN+rVV10's orbitals, which they then hold still. Their energies and forces, of which VASP can warn, aren't used.", "search": "Paths were searched with the potential PET-MAD (PET-MAD-S 1.6, learned from r²SCAN without spin), with D3(BJ) added. From 2 choices of reacting atoms it relaxed 100 poses with the bonds half made, tried to climb from 7 of them to saddles, and drove the bonds from 10 other starts, and found 7 paths, repeats included. One of the lowest paths was then tried in DFT. Each saddle has a negative curvature in DFT, and was followed down on both sides. A lower path, or another reaction altogether, may exist. Any barrier between the gas and the path's start wasn't searched for in DFT.", "clusters": "A value “on a cluster” is the slab's in HSE06-D3(BJ), plus the named method's less HSE06-D3(BJ)'s on H15ClGeSi9, which is cut from each structure around the reacting atoms, with H on its 12 cut bonds. A gas is its own cluster. Those runs are PySCF's, all-electron and scalar-relativistic (X2C), with density fitting and no counterpoise correction. The functionals are in x2c-TZVPPall with added diffuse functions, and the VV10 and rVV10 terms are evaluated on densities that were converged without them. Whatever the cluster leaves out, such as most of a molecule's binding by dispersion, stays the hybrid's. As a test of the cut, the change from r²SCAN+rVV10 to HSE06-D3(BJ) in the barrier differs by 0.00 eV between cluster and slab, or 3% of that value. In six other cases, ωB97M-V's values on a cluster lay a mean 0.07 eV (6%) from its values on the whole slab in our DFT code, mostly binding more, and 0.19 eV (25%) for one adsorption.", "zero_point_terms": "They are harmonic, from the vibrations of 11 atoms at and around the reacting bonds, with all the others held. Each is for r²SCAN+rVV10's own states, and needn't suit a method whose value is between others. DFT's are from central differences of 0.03 Å, which soften the turning of an X–H, so that a free H₂'s or HF's reads up to about 200i cm⁻¹. "}, "known_errors": ["This sort of step missed our check against measurements. Against 3 measured activation energies of hydrides' and HCl's sticking on Si(001) and Ge(001), with zero-point terms added and the lowest of our mechanisms for each, r²SCAN+rVV10 was off by 0.33 eV on average (98% of their mean size), and too low in each. On the same structures the error was 0.26 eV (77%) in HSE06-D3(BJ), 0.21 eV (62%) in rev-vdW-DF2, 0.19 eV (57%) in RPBE. An apparent activation energy of sticking is only a rough measure of the saddle's energy from the gas. These checks, and any counts of repeated searches, are from calculations in our DFT code, another code. On our DFT code's structures for 81 cases, VASP's barriers and energies differed from that code's by a mean 0.016 eV in r²SCAN+rVV10 (1.4% of their mean size), by 0.009 eV or less in HSE06-D3(BJ) and RPBE (under 1%), and by 0.031 eV in rev-vdW-DF2 (3%). In the 38 quickest of 64 cases that were repeated whole, r²SCAN+rVV10's values differed by a median 0.013 eV (1%). But three of those searches ended with another path or site, and had values up to fourfold, or 1.5 eV, apart.", "In 94 random steps of this kind, a second search with two to four times the tries found a path more than 0.1 eV lower, or one with no barrier, in 6, where barriers averaged 1.0 eV. Six slower ones hadn't ended, and neither search can find a mechanism that wasn't among its routes.", "In our DFT code, a finer k-mesh moved barriers and reaction energies by under 0.01 eV on average (under 1%), and by 0.17 eV at most.", "Energies are electronic ones, extrapolated to no smearing, with no zero-point, thermal or entropy terms and no spin–orbit coupling. They hold for this slab and coverage, and the slab's size wasn't varied for this case."], "reacting_bonds": {"site_and_mechanism": "GeH₃ goes to a surface Si atom and Cl to the other", "bonds_to_form": ["Ge159–Si12", "Cl160–Si11"], "bonds_to_break": ["Ge159–Cl160"]}, "outcome": "One saddle was found on the path.", "values": [{"quantity": "barrier", "definition": "The energy of the saddle less that of the path's start.", "eV": {"r²SCAN+rVV10": 0.12, "HSE06-D3(BJ)": 0.1, "rev-vdW-DF2": 0.12, "RPBE": 0.08, "ωB97M-V on a cluster": 0.21}, "agreement": "The slab's 3 methods with dispersion span 0.02 eV, or 17% of r²SCAN+rVV10's value.", "zero_point_term_to_add_eV": {"r²SCAN+rVV10": -0.01}}, {"quantity": "saddle's energy from the gas", "definition": "The energy of the saddle less that of the reactants apart. It's negative where the saddle lies below the gas's level.", "eV": {"r²SCAN+rVV10": -0.43, "HSE06-D3(BJ)": -0.55, "rev-vdW-DF2": -0.43, "RPBE": 0.1, "ωB97M-V on a cluster": -0.45}, "agreement": "The slab's 3 methods with dispersion agree on the sign, and span 0.12 eV, or 28% of r²SCAN+rVV10's value. RPBE, without dispersion, has the opposite sign to r²SCAN+rVV10.", "zero_point_term_to_add_eV": {"r²SCAN+rVV10": 0.01}}, {"quantity": "reverse barrier", "definition": "The energy of the saddle less that of the path's end.", "eV": {"r²SCAN+rVV10": 2.44, "HSE06-D3(BJ)": 2.41, "rev-vdW-DF2": 2.24, "RPBE": 2.22, "ωB97M-V on a cluster": 2.48}, "agreement": "The slab's 3 methods with dispersion span 0.20 eV, or 8% of r²SCAN+rVV10's value.", "zero_point_term_to_add_eV": {"r²SCAN+rVV10": -0.02}}, {"quantity": "adsorption energy", "definition": "The energy of the path's start less that of the reactants apart. It's negative where the gas binds, before it reacts. Only places near the reacting sites were searched.", "eV": {"r²SCAN+rVV10": -0.55, "HSE06-D3(BJ)": -0.66, "rev-vdW-DF2": -0.55, "RPBE": 0.01, "ωB97M-V on a cluster": -0.66}, "agreement": "The slab's 3 methods with dispersion agree on the sign, and span 0.11 eV, or 20% of r²SCAN+rVV10's value.", "zero_point_term_to_add_eV": {"r²SCAN+rVV10": 0.02}}, {"quantity": "reaction energy", "definition": "The energy of the path's end less that of the reactants apart. It's negative where the step releases energy. The product is the minimum in which this path ends, and may not be the lowest.", "eV": {"r²SCAN+rVV10": -2.87, "HSE06-D3(BJ)": -2.97, "rev-vdW-DF2": -2.67, "RPBE": -2.12, "ωB97M-V on a cluster": -2.93}, "agreement": "The slab's 3 methods with dispersion agree on the sign, and span 0.30 eV, or 10% of r²SCAN+rVV10's value. RPBE, without dispersion, has the same sign as r²SCAN+rVV10.", "zero_point_term_to_add_eV": {"r²SCAN+rVV10": 0.02}}], "rate_constants": {"about": "log₁₀ of rates in s⁻¹ over one saddle at one site, by harmonic transition-state theory. Each takes its method's energies, and r²SCAN+rVV10's quantum vibrations of the atoms that the zero-point terms cover, with those under 50 cm⁻¹ raised to that. The spread is that of the methods with dispersion. It isn't the whole error, since tunnelling, other paths, anharmonic motion and the other atoms' entropy are left out. None is given where a barrier is too low for the theory, or from a molecule that the method binds by under 3kT. They haven't been checked against measurements, and aren't rates of growth or etching.", "tables": [{"of": "From the gas over the saddle. It's for a free site and an ideal gas at 1 Torr, and holds while adsorbed molecules mostly desorb again. None is given where they would mostly fill the site.", "rates": [{"celsius": 400, "log10_per_second": {"r²SCAN+rVV10": 4.5, "HSE06-D3(BJ)": null, "rev-vdW-DF2": 4.5, "RPBE": 0.6, "ωB97M-V on a cluster": null}}, {"celsius": 600, "log10_per_second": {"r²SCAN+rVV10": 4.0, "HSE06-D3(BJ)": null, "rev-vdW-DF2": 4.0, "RPBE": 0.9, "ωB97M-V on a cluster": 4.1}}, {"celsius": 800, "log10_per_second": {"r²SCAN+rVV10": 3.7, "HSE06-D3(BJ)": 4.2, "rev-vdW-DF2": 3.7, "RPBE": 1.2, "ωB97M-V on a cluster": 3.8}, "spread_in_decades": 0.5}, {"celsius": 1000, "log10_per_second": {"r²SCAN+rVV10": 3.5, "HSE06-D3(BJ)": 4.0, "rev-vdW-DF2": 3.5, "RPBE": 1.4, "ωB97M-V on a cluster": 3.6}, "spread_in_decades": 0.5}]}, {"of": "From the path's start over the saddle. The molecule can desorb instead, so this doesn't rank gases by how readily they react.", "rates": [{"celsius": 400, "log10_per_second": {"r²SCAN+rVV10": 11.6, "HSE06-D3(BJ)": 11.7, "rev-vdW-DF2": 11.5, "RPBE": null, "ωB97M-V on a cluster": 10.9}, "spread_in_decades": 0.8}, {"celsius": 600, "log10_per_second": {"r²SCAN+rVV10": 11.8, "HSE06-D3(BJ)": 11.8, "rev-vdW-DF2": 11.7, "RPBE": null, "ωB97M-V on a cluster": 11.2}, "spread_in_decades": 0.6}, {"celsius": 800, "log10_per_second": {"r²SCAN+rVV10": 11.9, "HSE06-D3(BJ)": 11.9, "rev-vdW-DF2": 11.8, "RPBE": null, "ωB97M-V on a cluster": 11.4}, "spread_in_decades": 0.5}, {"celsius": 1000, "log10_per_second": {"r²SCAN+rVV10": 12.0, "HSE06-D3(BJ)": 12.0, "rev-vdW-DF2": 11.9, "RPBE": null, "ωB97M-V on a cluster": 11.6}, "spread_in_decades": 0.4}]}, {"of": "Backwards from the path's end over the saddle.", "rates": [{"celsius": 400, "log10_per_second": {"r²SCAN+rVV10": -5.9, "HSE06-D3(BJ)": -5.7, "rev-vdW-DF2": -4.4, "RPBE": -4.2, "ωB97M-V on a cluster": -6.1}, "spread_in_decades": 1.7}, {"celsius": 600, "log10_per_second": {"r²SCAN+rVV10": -1.7, "HSE06-D3(BJ)": -1.5, "rev-vdW-DF2": -0.5, "RPBE": -0.4, "ωB97M-V on a cluster": -1.9}, "spread_in_decades": 1.4}, {"celsius": 800, "log10_per_second": {"r²SCAN+rVV10": 0.9, "HSE06-D3(BJ)": 1.1, "rev-vdW-DF2": 1.9, "RPBE": 2.0, "ωB97M-V on a cluster": 0.8}, "spread_in_decades": 1.1}, {"celsius": 1000, "log10_per_second": {"r²SCAN+rVV10": 2.7, "HSE06-D3(BJ)": 2.9, "rev-vdW-DF2": 3.5, "RPBE": 3.6, "ωB97M-V on a cluster": 2.6}, "spread_in_decades": 0.9}]}]}, "notes": ["HSE06-D3(BJ)'s exact exchange is on VASP's coarser grid (PRECFOCK = Fast). "], "states": {"about": "All of these are r²SCAN+rVV10's, unless a key names another method. An atom's number is its place in the cell, and a bonded neighbour is any atom within about 1.3 times the sum of the covalent radii, which at a saddle can be a mere contact. Energies count from the surface before the step, with any arriving gas far away. An imaginary wavenumber is from DFT's curvature along a direction that the optimiser's model gave, so its size is roughly a lower limit. Stiff vibrations are the harmonic ones above 1300 cm⁻¹, of the atoms around the reacting bonds alone. A slab's gap and edges are those of the whole thin slab at its k-points, surface states and underside included, so they aren't the material's own. Those points omit Γ, so they can overstate even the slab's gap, and serve only to compare states. Where a molecule has no bound empty level, its LUMO is a state of its box. The dipole is the whole cell's, and is positive where its positive end is on top. Bader's charges are left out where their basins were doubtful, and on a slab with covalent bonds between like atoms, where their signs can mislead. Hirshfeld's are on another scale, and are usually several times smaller. ", "in_order": [{"state": "the surface before the step", "is": "a minimum", "bonded_neighbours_Å": {"Si11": "Si12 2.30, Si27 2.38, Si23 2.38", "Si12": "Si11 2.30, Si28 2.33, Si24 2.33"}, "hirshfeld_charges_e": {"Si11": -0.09, "Si12": 0.09}, "gap_eV": {"r²SCAN+rVV10": 1.17, "HSE06-D3(BJ)": 1.56}, "band_edges_from_the_vacuum_eV": {"r²SCAN+rVV10": {"highest_filled": -5.15, "lowest_empty": -3.98}, "HSE06-D3(BJ)": {"highest_filled": -5.34, "lowest_empty": -3.78}}, "dipole_e_Å": 0.15}, {"state": "the arriving gas", "is": "a molecule of GeH₃Cl", "lengths_Å": {"Ge159–Cl160": 2.15}, "stiff_vibrations_per_cm": [2162, 2181, 2182], "bonded_neighbours_Å": {"Ge159": "H161 1.52, H163 1.52, H162 1.52, Cl160 2.15", "Cl160": "Ge159 2.15"}, "hirshfeld_charges_e": {"Ge159": 0.33, "Cl160": -0.18}, "homo_lumo_gap_eV": {"r²SCAN+rVV10": 6.63, "HSE06-D3(BJ)": 7.33}}, {"state": "the path's start", "is": "a minimum", "energy_eV": -0.55, "lengths_Å": {"Ge159–Si12": 3.7, "Cl160–Si11": 2.47, "Ge159–Cl160": 2.24}, "stiff_vibrations_per_cm": [2155, 2205, 2228], "bonded_neighbours_Å": {"Si11": "Si27 2.35, Si23 2.35, Si12 2.37, Cl160 2.47", "Si12": "Si11 2.37, Si28 2.38, Si24 2.39", "Ge159": "H162 1.51, H161 1.51, H163 1.52, Cl160 2.24", "Cl160": "Ge159 2.24, Si11 2.47"}, "hirshfeld_charges_e": {"Si11": 0.08, "Si12": -0.12, "Ge159": 0.35, "Cl160": 0.0}, "gap_eV": {"r²SCAN+rVV10": 1.58, "HSE06-D3(BJ)": 1.99}, "dipole_e_Å": 0.79}, {"state": "the saddle", "is": "a saddle", "energy_eV": -0.43, "lengths_Å": {"Ge159–Si12": 3.22, "Cl160–Si11": 2.3, "Ge159–Cl160": 2.36}, "angles_deg": {"Cl160–Ge159–Si12": 76, "Ge159–Cl160–Si11": 105}, "stiff_vibrations_per_cm": [2098, 2172, 2218], "bonded_neighbours_Å": {"Si11": "Cl160 2.30, Si27 2.34, Si23 2.34, Si12 2.36", "Si12": "Si11 2.36, Si24 2.37, Si28 2.38", "Ge159": "H162 1.51, H161 1.51, H163 1.54, Cl160 2.36", "Cl160": "Si11 2.30, Ge159 2.36"}, "hirshfeld_charges_e": {"Si11": 0.07, "Si12": -0.1, "Ge159": 0.32, "Cl160": 0.01}, "gap_eV": {"r²SCAN+rVV10": 1.64, "HSE06-D3(BJ)": 2.03}, "dipole_e_Å": 0.65}, {"state": "the path's end", "is": "a minimum", "energy_eV": -2.87, "lengths_Å": {"Ge159–Si12": 2.38, "Cl160–Si11": 2.08, "Ge159–Cl160": 4.14}, "stiff_vibrations_per_cm": [2113, 2128, 2145], "bonded_neighbours_Å": {"Si11": "Cl160 2.08, Si23 2.35, Si27 2.36, Si12 2.42", "Si12": "Si24 2.36, Si28 2.36, Si11 2.42, Ge159 2.38", "Ge159": "H163 1.53, H161 1.53, H162 1.53, Si12 2.38", "Cl160": "Si11 2.08"}, "hirshfeld_charges_e": {"Si11": 0.1, "Si12": 0.01, "Ge159": 0.17, "Cl160": -0.11}, "gap_eV": {"r²SCAN+rVV10": 1.96, "HSE06-D3(BJ)": 2.4}, "dipole_e_Å": 0.1}]}, "structures": {"about": "Positions in Å of the reacting groups and the atoms that hold them, with the vacuum along +z. The slab is periodic in its plane, so two bonded atoms may be printed a cell apart. The minima and saddles are r²SCAN+rVV10's.", "the path's start": "Si11 8.68 7.69 14.70; Si12 10.99 7.69 15.25; Si23 7.81 5.74 13.73; Si24 11.41 5.84 13.80; Si27 7.80 9.64 13.74; Si28 11.41 9.54 13.80; Ge159 9.08 6.76 18.28; Cl160 7.57 7.68 16.92; H161 9.69 5.63 17.49; H162 10.01 7.89 18.66; H163 8.15 6.32 19.41", "the saddle": "Si11 8.60 7.69 14.75; Si12 10.92 7.69 15.17; Si23 7.79 5.73 13.74; Si24 11.42 5.82 13.79; Si27 7.79 9.64 13.74; Si28 11.42 9.55 13.79; Ge159 9.88 7.51 18.21; Cl160 7.90 7.70 16.94; H161 10.55 6.17 18.00; H162 10.70 8.78 18.24; H163 8.96 7.45 19.44", "the path's end": "Si11 8.43 7.69 14.95; Si12 10.84 7.69 14.99; Si23 7.80 5.76 13.75; Si24 11.42 5.77 13.76; Si27 7.80 9.62 13.76; Si28 11.42 9.61 13.75; Ge159 11.78 7.70 17.18; Cl160 7.66 7.69 16.89; H161 12.57 6.41 17.42; H162 12.75 8.88 17.30; H163 10.71 7.83 18.26"}, "run_times": ["relaxations with the learned potential PET-MAD and D3(BJ) (158 atoms): 69 s on 8 vCPUs (AMD EPYC).", "search for the step's paths with the learned potential PET-MAD and D3(BJ) (163 atoms): 3,375 s on 16 vCPUs (AMD EPYC).", "single points of a molecule or a capped cluster in HSE06-D3(BJ), ωB97M-V, r²SCAN+rVV10, in a triple-zeta basis, in PySCF, 2 runs (5 to 21 atoms): 32 to 276 s each on 8 vCPUs (AMD EPYC).", "single points of a molecule or a capped cluster in HSE06-D3(BJ), ωB97M-V, r²SCAN+rVV10, in a triple-zeta basis, in PySCF, 3 runs (26 atoms): 277 to 476 s each on 16 vCPUs (AMD EPYC)."]}